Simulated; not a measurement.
{"formula": "K3Hg2PaSe6", "space_group": "C2/m", "property": "Bader charges", "method": {"name": "r²SCAN+rVV10, with Bader's analysis of the density", "program": "our DFT code", "known_error": "In our tests on over 100 crystals, our DFT code's and VASP's mean charges of an element differed by 0.01 e in the median, and by about 0.3 e at most, in perchlorates, where our DFT code's match a calculation with all the electrons."}, "notes": ["Sites are numbered by element in the order of the structure's list, and are given only where an element's atoms differ by 0.05 e or more.", "A Bader charge is not an oxidation state: in a salt it's usually smaller, and in an alloy it also counts how the atoms share the space.", "Our own script averages the atoms' charges, and gives any maximum of the density on a bond between two like atoms of a non-metal or metalloid to those atoms.", "The values leave out spin–orbit coupling.", "The remaining notes are on the crystal's structure and ground state.", "Few compounds of Pa have been made, so a missing competing phase is likelier than usual.", "The gap in r²SCAN+rVV10 is typically 20 to 30% too narrow, by our tests.", "With spin–orbit coupling a gap in r²SCAN+rVV10 is usually too narrow, so it needn't be nearer the real one than the gap without."], "values": {"mean_charges_e": {"K": 0.8, "Hg": 0.43, "Pa": 2.19, "Se": -0.91}, "charges_of_unlike_sites_e": {"Se1": -1.01, "Se2": -0.86}, "mean_basin_volumes_Å3": {"K": 21.7, "Hg": 25.7, "Pa": 20.3, "Se": 36.2}}, "structure": {"cell": {"a": 6.908, "b": 13.687, "c": 7.725, "beta": 104.29}, "sites": [["K", "2a", 0, 0, 0], ["K", "4g", 0, 0.3147, 0], ["Hg", "4h", 0, 0.1528, 0.5], ["Pa", "2d", 0, 0.5, 0.5], ["Se", "4i", 0.3102, 0, 0.7592], ["Se", "8j", 0.2436, 0.1505, 0.3052]], "relaxed_in": "r²SCAN+rVV10", "starting_structure": "a calculated one from the Alexandria database"}, "ground_state": {"method": "r²SCAN+rVV10", "program": "our DFT code", "energy_above_hull_meV_per_atom": 36, "magnetic_order": "none"}, "run_times": {"this_property": ["Our DFT code, r²SCAN+rVV10 single point with Bader charges (12 atoms, 108 k-points): 14 s on 16 vCPUs (AMD EPYC)."]}}